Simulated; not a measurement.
{"material": "amorphous SiO₂/largely crystalline HfO₂ with an oxide layer of 50% B and 50% Ca", "family": "dipole layers between amorphous silica and largely crystalline hafnia", "design": {"dopant": "Ca", "codopant": "B", "share": 50}, "added_cations_1e14_per_cm2": {"B": 3.63, "Ca": 3.63}, "method": "Learned potentials made this structure. NEP89 quenched the two films, and PET-MAD relaxed them, and then, with every mass set to 25 u, melted the middle of the stack at 5000 K, held it at 3200 K for 4.5 ps, cooled it to 1400 K in 9 ps and then to 100 K, and relaxed it. r²SCAN at 500 eV (PAW, Γ point, dipole correction) then relaxed it for up to 12 steps, towards 0.12 eV/Å. Atoms tagged 0 stayed where the potentials put them, and those tagged 2 moved as one body. The undoped stacks' and crystalline oxides' values were calculated beforehand in the DFT code, with the same PAW files. A threshold shift is the vacuum step of a blank, which is the same stack with a layer of HfO₂, less this stack's.", "check_against_measurements": "This method missed its check: for six elements, differences between mean shifts were 0.32 V off, where 0.25 was allowed and predicting no change gives 0.44. That supports a large change's direction, and not its size. The other quantities are unchecked. No measured shift was compared for B. No measured shift was compared for Ca.", "limits": "There is no silicon channel, gate metal or fixed charge, and the layer was put at the interface by hand. The potentials have no explicit long-range electrostatics. PET-MAD's energies favour large dipoles more than r²SCAN's do, so it probably exaggerates differences between layers. The slab's free faces can set its gap. The melt's height is fixed by an assumed volume for each oxide, which the added thickness mostly repeats.", "note": "This is one small glass. Its step scatters from glass to glass by 0.6 to 1.2 V, depending on the layer, so only the mean of many is a prediction. A state's shares are as the DFT code divides it among the atoms, and another division would give other shares.", "zero_of_the_shifts": "The blank only adds HfO₂ to HfO₂, which should shift nothing, yet its vacuum step lies 0.26 ± 0.05 V from that of the stack with no layer, for an unknown cause. So the zero of these shifts is unsure by about that much, and those from the blank were mostly more negative than the measured ones.", "threshold_shift_of_all_cells_V": {"mean": -0.657, "standard_error": 0.076, "cells": 128, "mean_from_the_stack_with_no_layer": -0.392}, "r2SCAN": {"vacuum_step_hafnia_less_silica_eV": -0.947, "slab_gap_eV": 3.84, "highest_filled_state_shares": {"O": 0.93, "Si": 0.0, "Hf": 0.05, "B": 0.0, "Ca": 0.02}, "lowest_empty_state_shares": {"O": 0.4, "Si": 0.0, "Hf": 0.6, "B": 0.0, "Ca": 0.0}, "threshold_shift_V": -0.612, "largest_force_left_eV_per_angstrom": 0.092, "dopants": {"B": {"effective_coordination_number": 2.9, "oxygen_bond_angstrom": 1.368, "share_of_its_oxygens_on_Si": 0.27, "share_of_its_oxygens_on_Hf": 0.45}, "Ca": {"effective_coordination_number": 4.83, "oxygen_bond_angstrom": 2.347, "share_of_its_oxygens_on_Si": 0.29, "share_of_its_oxygens_on_Hf": 0.59}}, "Si_O_Si_bridges": 44, "oxygens_on_one_Si": 8, "O_O_bonds": 0}, "structure_from_the_learned_potentials": {"cell_angstrom": [10.5, 10.5, 29.0], "elements": "O O Si O O O O Si Si O O Si O O O Si O O Si Si Si O O Si O O O Si O O Si Si O O O O O Si Si O O O Si Si O O Si O O Si O O O O O O O O O Si O Si Si O O O O Si Si O O Si O Hf O Hf O Hf Hf O O Hf Hf O O O O Hf O O O O O O O Hf O Hf O Hf O Hf O O Hf O O Hf O O O Hf O Hf O O O O O Hf O O O Hf O O O O Hf Hf O Hf Hf Hf O O O Hf O O O O O Hf O O B Ca O O B O O O Ca B O Ca B O O Ca", "tags": "011101000101001110010010000011001100010010101110111010100001101011110111112211121121222211222112111112122111222222221111121112121221121222211222111111111111111111", "positions_angstrom": [[2.293, 9.936, 7.396], [7.774, 0.606, 10.231], [7.371, 7.66, 12.442], [3.065, 4.774, 11.243], [10.026, 10.475, 7.601], [0.473, 6.21, 12.655], [7.614, 9.796, 6.292], [3.198, 8.731, 6.802], [0.568, 2.601, 8.869], [1.974, 0.947, 14.489], [9.346, 1.275, 5.504], [2.746, 0.274, 13.284], [1.461, 1.271, 8.877], [9.196, 4.045, 5.636], [5.684, 2.715, 11.816], [6.308, 6.236, 10.065], [9.82, 8.088, 14.385], [6.15, 9.936, 8.448], [1.002, 10.329, 8.296], [6.962, 3.699, 11.88], [3.392, 6.002, 7.678], [3.493, 7.612, 7.954], [4.819, 4.254, 14.656], [0.441, 7.893, 6.001], [5.853, 1.203, 6.486], [0.282, 7.858, 7.643], [1.754, 5.787, 7.744], [6.083, 5.442, 6.943], [7.194, 7.418, 10.806], [5.14, 0.389, 10.712], [0.398, 6.431, 8.453], [9.341, 2.633, 6.425], [6.859, 4.817, 10.714], [3.611, 2.502, 10.208], [2.081, 8.043, 5.729], [0.166, 2.857, 7.327], [4.703, 9.292, 6.32], [3.028, 3.967, 9.854], [6.062, 10.117, 6.831], [10.09, 9.16, 5.42], [0.399, 1.706, 18.437], [6.029, 2.026, 8.947], [3.561, 6.267, 11.638], [9.2, 10.286, 6.196], [0.814, 9.534, 9.687], [1.471, 3.787, 9.461], [0.582, 9.99, 11.226], [9.614, 5.577, 7.858], [9.962, 0.614, 11.531], [4.491, 1.75, 11.317], [9.709, 2.458, 9.714], [6.267, 6.156, 8.386], [4.837, 6.532, 10.676], [4.55, 5.86, 6.477], [1.916, 0.033, 11.915], [10.116, 6.56, 5.49], [7.469, 5.895, 6.17], [5.995, 3.833, 6.947], [8.076, 2.392, 7.405], [6.298, 0.553, 9.598], [3.488, 9.41, 13.676], [9.087, 5.544, 6.281], [8.914, 1.601, 10.814], [3.85, 4.76, 8.648], [0.157, 8.559, 11.83], [2.42, 7.326, 11.169], [8.161, 9.028, 12.914], [0.836, 7.159, 11.406], [6.465, 2.39, 7.429], [8.264, 2.73, 11.787], [0.25, 6.543, 10.024], [9.795, 6.543, 13.738], [6.462, 4.383, 19.935], [6.548, 3.255, 17.797], [4.736, 0.486, 21.57], [8.228, 1.748, 23.149], [5.096, 4.869, 17.614], [1.253, 0.049, 19.238], [3.067, 8.474, 17.478], [6.474, 2.899, 23.578], [10.016, 5.627, 15.014], [4.325, 7.831, 14.389], [9.974, 4.334, 22.047], [10.086, 2.153, 15.66], [4.736, 5.736, 21.565], [9.981, 0.457, 23.524], [1.225, 0.491, 21.566], [4.73, 6.995, 23.147], [6.712, 5.635, 15.208], [2.601, 7.444, 15.854], [9.984, 8.149, 23.576], [8.232, 8.464, 21.763], [4.733, 8.463, 21.758], [7.802, 2.196, 18.914], [6.928, 4.148, 13.443], [4.729, 1.748, 23.15], [2.77, 1.733, 19.485], [4.861, 5.706, 19.439], [6.915, 2.778, 16.009], [6.652, 6.635, 16.929], [6.387, 10.153, 19.926], [1.226, 1.749, 23.148], [2.251, 3.059, 16.977], [1.225, 3.215, 21.757], [1.228, 6.999, 23.143], [2.911, 4.586, 19.914], [7.95, 4.917, 17.566], [1.273, 6.454, 19.457], [6.485, 0.458, 23.521], [4.728, 3.21, 21.755], [2.978, 5.706, 23.509], [9.981, 9.586, 22.05], [8.224, 5.741, 21.566], [2.977, 4.329, 22.044], [8.226, 3.214, 21.759], [1.22, 5.739, 21.563], [4.551, 9.93, 17.796], [8.166, 7.918, 16.618], [1.873, 10.285, 17.279], [8.164, 0.36, 19.338], [3.042, 9.688, 19.929], [2.978, 8.146, 23.575], [3.417, 7.015, 18.881], [4.47, 0.574, 19.53], [10.137, 4.347, 19.898], [6.479, 5.706, 23.522], [9.769, 6.841, 19.107], [6.478, 8.148, 23.58], [1.217, 1.499, 16.247], [6.484, 9.581, 22.052], [8.236, 0.491, 21.568], [1.542, 3.345, 18.845], [8.444, 5.462, 19.442], [6.477, 4.333, 22.049], [6.532, 6.792, 18.976], [9.976, 2.9, 23.576], [2.978, 0.457, 23.517], [8.23, 6.996, 23.151], [2.977, 2.898, 23.574], [5.173, 1.633, 17.855], [9.942, 9.956, 19.92], [1.231, 8.466, 21.753], [9.975, 5.707, 23.519], [2.982, 9.582, 22.05], [8.385, 9.791, 15.165], [4.911, 0.478, 15.679], [8.795, 8.996, 14.133], [8.761, 3.81, 15.365], [8.173, 10.118, 17.508], [8.384, 6.459, 12.922], [8.221, 9.304, 16.455], [1.27, 8.237, 18.471], [5.069, 7.679, 16.316], [1.288, 5.306, 17.891], [5.527, 2.095, 14.392], [6.054, 4.723, 14.46], [3.674, 6.367, 13.231], [3.19, 5.0, 16.187], [4.915, 0.516, 16.974], [3.848, 1.393, 12.759], [5.989, 7.724, 13.262], [10.456, 7.13, 16.682]]}, "structure_after_r2SCAN": {"cell_angstrom": [10.5, 10.5, 29.0], "elements": "O O Si O O O O Si Si O O Si O O O Si O O Si Si Si O O Si O O O Si O O Si Si O O O O O Si Si O O O Si Si O O Si O O Si O O O O O O O O O Si O Si Si O O O O Si Si O O Si O Hf O Hf O Hf Hf O O Hf Hf O O O O Hf O O O O O O O Hf O Hf O Hf O Hf O O Hf O O Hf O O O Hf O Hf O O O O O Hf O O O Hf O O O O Hf Hf O Hf Hf Hf O O O Hf O O O O O Hf O O B Ca O O B O O O Ca B O Ca B O O Ca", "tags": "011101000101001110010010000011001100010010101110111010100001101011110111112211121121222211222112111112122111222222221111121112121221121222211222111111111111111111", "positions_angstrom": [[2.293, 9.936, 7.396], [7.795, 0.571, 10.204], [7.467, 7.625, 12.381], [3.097, 4.744, 11.246], [10.026, 10.475, 7.601], [0.575, 6.165, 12.641], [7.614, 9.796, 6.292], [3.198, 8.731, 6.802], [0.568, 2.601, 8.869], [2.006, 0.766, 14.434], [9.346, 1.275, 5.504], [2.828, 0.186, 13.221], [1.461, 1.271, 8.877], [9.196, 4.045, 5.636], [5.714, 2.698, 11.76], [6.364, 6.2, 10.05], [9.92, 8.071, 14.308], [6.15, 9.936, 8.448], [1.002, 10.329, 8.296], [7.011, 3.657, 11.819], [3.392, 6.002, 7.678], [3.493, 7.612, 7.954], [4.912, 4.116, 14.571], [0.441, 7.893, 6.001], [5.853, 1.203, 6.486], [0.282, 7.858, 7.643], [1.754, 5.787, 7.744], [6.083, 5.442, 6.943], [7.267, 7.379, 10.753], [5.156, 0.376, 10.705], [0.398, 6.431, 8.453], [9.341, 2.633, 6.425], [6.93, 4.766, 10.646], [3.612, 2.481, 10.191], [2.081, 8.043, 5.729], [0.166, 2.857, 7.327], [4.703, 9.292, 6.32], [3.034, 3.953, 9.851], [6.062, 10.117, 6.831], [10.09, 9.16, 5.42], [0.584, 1.545, 18.362], [6.029, 2.026, 8.947], [3.625, 6.227, 11.633], [9.2, 10.286, 6.196], [0.832, 9.504, 9.66], [1.476, 3.782, 9.463], [0.638, 9.953, 11.202], [9.614, 5.577, 7.858], [10.008, 0.569, 11.503], [4.503, 1.74, 11.299], [9.709, 2.433, 9.7], [6.267, 6.156, 8.386], [4.903, 6.474, 10.677], [4.55, 5.86, 6.477], [1.997, -0.008, 11.841], [10.116, 6.56, 5.49], [7.469, 5.895, 6.17], [5.995, 3.833, 6.947], [8.076, 2.392, 7.405], [6.31, 0.551, 9.593], [3.614, 9.329, 13.55], [9.087, 5.544, 6.281], [8.946, 1.544, 10.795], [3.85, 4.76, 8.648], [0.242, 8.523, 11.818], [2.493, 7.282, 11.137], [8.252, 9.0, 12.826], [0.912, 7.123, 11.392], [6.465, 2.39, 7.429], [8.291, 2.658, 11.775], [0.277, 6.523, 10.025], [9.884, 6.518, 13.701], [6.654, 4.218, 19.818], [6.724, 3.127, 17.681], [4.953, 0.314, 21.461], [8.445, 1.576, 23.04], [5.274, 4.752, 17.509], [1.456, -0.111, 19.157], [3.269, 8.354, 17.423], [6.691, 2.727, 23.469], [10.065, 5.608, 14.983], [4.449, 7.789, 14.359], [10.191, 4.161, 21.938], [10.21, 2.082, 15.62], [4.953, 5.564, 21.456], [10.198, 0.285, 23.414], [1.442, 0.319, 21.457], [4.947, 6.823, 23.038], [6.751, 5.574, 15.127], [2.763, 7.361, 15.786], [10.201, 7.976, 23.467], [8.449, 8.292, 21.654], [4.95, 8.29, 21.649], [7.996, 2.084, 18.793], [7.009, 4.118, 13.365], [4.946, 1.576, 23.04], [2.968, 1.593, 19.396], [5.053, 5.552, 19.344], [7.066, 2.678, 15.881], [6.797, 6.532, 16.863], [6.604, 10.034, 19.808], [1.443, 1.576, 23.039], [2.405, 2.906, 16.878], [1.442, 3.043, 21.648], [1.444, 6.827, 23.034], [3.119, 4.428, 19.807], [8.122, 4.804, 17.441], [1.502, 6.293, 19.371], [6.702, 0.286, 23.412], [4.945, 3.038, 21.646], [3.195, 5.534, 23.4], [10.198, 9.413, 21.941], [8.441, 5.569, 21.457], [3.194, 4.157, 21.935], [8.443, 3.042, 21.65], [1.437, 5.567, 21.454], [4.721, 9.842, 17.69], [8.298, 7.827, 16.534], [2.041, 10.128, 17.2], [8.379, 0.254, 19.254], [3.273, 9.536, 19.813], [3.195, 7.974, 23.466], [3.618, 6.869, 18.806], [4.676, 0.451, 19.43], [10.349, 4.159, 19.779], [6.696, 5.534, 23.413], [9.97, 6.651, 19.006], [6.695, 7.976, 23.471], [1.316, 1.364, 16.202], [6.701, 9.409, 21.943], [8.453, 0.318, 21.459], [1.728, 3.195, 18.756], [8.649, 5.274, 19.331], [6.694, 4.161, 21.94], [6.713, 6.646, 18.906], [10.193, 2.728, 23.467], [3.195, 0.284, 23.408], [8.447, 6.824, 23.042], [3.194, 2.725, 23.465], [5.341, 1.533, 17.74], [10.145, 9.799, 19.82], [1.448, 8.293, 21.644], [10.192, 5.535, 23.41], [3.198, 9.409, 21.94], [8.436, 9.723, 15.086], [5.048, 0.375, 15.565], [8.879, 8.956, 14.051], [8.898, 3.718, 15.248], [8.381, 10.02, 17.428], [8.489, 6.431, 12.859], [8.352, 9.209, 16.374], [1.468, 8.078, 18.409], [5.227, 7.624, 16.28], [1.5, 5.174, 17.791], [5.703, 1.978, 14.284], [6.125, 4.64, 14.386], [3.774, 6.325, 13.22], [3.322, 4.87, 16.096], [5.07, 0.423, 16.862], [3.888, 1.369, 12.747], [6.1, 7.677, 13.211], [10.609, 7.051, 16.673]]}, "run_times": ["melt and quench of 2 cells with the learned potential PET-MAD, 64 runs (162 atoms): 2,116 to 6,489 s each on 4 vCPUs (AMD EPYC, Intel Xeon).", "r²SCAN relaxation, 128 runs (162 atoms): 113 to 1,052 s each on 16 vCPUs (AMD EPYC, Intel Xeon).", "HSE06 single point, 4 runs (162 atoms): 430 to 796 s each on 16 vCPUs (AMD EPYC, Intel Xeon)."]}